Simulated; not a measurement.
{"material": "amorphous Sn₅₄Hf₂₆Si₁₂W₈ oxide", "nominal_atomic_percent": {"Hf": 8.44, "O": 67.53, "Si": 3.9, "Sn": 17.53, "W": 2.6}, "how_its_cells_were_made": "The learned potential PET-MAD-S 1.6 cooled 6 melts of about 101 atoms (starting temperature 3500 to 4500 K) at 77 to 98 K/ps, with its pressure corrected to DFT's, to 45% of their starting temperature, and then to 300 K in a few ps. VASP, in r²SCAN+rVV10 without spin, then relaxed each glass's atoms and volume at 0 K. Springs kept the hot anions from pairing. So fast a quench leaves more disorder than a real glass has, and the composition may really crystallise or unmix.", "cell": "Number 5 of 5. One cell's values scatter about the glass's.", "atoms_in_the_cell": {"Hf": 8, "O": 69, "Si": 4, "Sn": 18, "W": 3}, "structure": {"method": "A learned potential's quench, last relaxed in r²SCAN+rVV10 by our DFT code.", "cubic_cell_side_angstrom": 11.06, "positions_angstrom": {"Hf": [[1.7, 6.71, 3.89], [5.7, 10.74, 4.45], [1.41, 8.95, 11.04], [7.57, 7.9, 8.95], [2.69, 9.91, 5.64], [0.48, 1.39, 1.2], [2.97, 1.72, 3.5], [5.84, 9.64, 0.83]], "O": [[1.16, 6.86, 9.5], [10.3, 2.93, 4.7], [7.26, 5.87, 7.97], [2.65, 10.7, 10.45], [0.92, 9.45, 9.23], [8.77, 8.32, 7.12], [10.04, 10.87, 8.45], [9.44, 6.7, 8.96], [7.68, 10.12, 8.45], [6.57, 9.87, 2.83], [5.99, 8.24, 7.58], [10.25, 0.09, 0.08], [10.22, 3.02, 1.47], [3.0, 8.4, 7.06], [2.75, 1.72, 8.46], [1.75, 4.71, 7.41], [4.67, 8.95, 5.06], [1.07, 10.19, 1.59], [4.05, 10.04, 1.53], [2.7, 1.27, 1.46], [2.7, 4.1, 10.09], [9.21, 4.99, 3.01], [1.67, 8.8, 4.24], [5.07, 0.69, 0.14], [4.15, 10.86, 6.96], [3.21, 6.78, 2.62], [1.38, 4.79, 4.52], [5.94, 5.92, 5.57], [8.84, 5.94, 5.67], [5.1, 1.56, 3.04], [1.22, 0.4, 4.32], [3.19, 6.27, 5.5], [4.37, 3.78, 7.08], [5.57, 1.75, 5.5], [4.1, 3.54, 4.13], [5.71, 1.15, 8.55], [5.43, 7.61, 1.36], [0.26, 2.15, 7.73], [8.13, 1.31, 9.71], [10.15, 0.6, 2.7], [7.63, 10.7, 0.59], [2.35, 2.31, 5.54], [1.31, 10.91, 6.8], [6.97, 3.45, 4.01], [4.01, 6.32, 8.22], [9.42, 5.54, 0.43], [10.05, 9.61, 5.24], [10.91, 7.57, 0.44], [1.3, 2.63, 2.74], [6.84, 10.47, 6.12], [7.75, 3.43, 6.55], [0.71, 7.05, 6.3], [3.02, 7.86, 0.2], [9.44, 1.05, 6.12], [9.63, 9.09, 2.55], [10.65, 7.21, 3.95], [7.66, 0.75, 3.95], [7.91, 7.48, 1.7], [6.75, 5.11, 1.48], [7.35, 2.41, 1.0], [0.85, 1.76, 10.28], [8.81, 8.93, 10.22], [3.67, 0.03, 4.35], [5.83, 9.31, 9.91], [0.63, 5.82, 2.26], [6.86, 6.75, 10.4], [10.94, 4.47, 9.61], [5.89, 3.73, 9.62], [4.34, 5.59, 0.42]], "Si": [[6.77, 6.62, 0.95], [5.52, 2.7, 4.12], [3.88, 6.92, 1.17], [3.56, 0.21, 0.59]], "Sn": [[0.17, 9.97, 3.42], [2.91, 4.27, 5.76], [1.21, 0.3, 8.8], [4.7, 7.4, 6.33], [10.02, 7.64, 5.77], [5.71, 10.21, 8.06], [2.04, 6.74, 7.72], [6.38, 1.99, 10.37], [8.4, 2.31, 4.95], [0.01, 4.08, 3.13], [8.38, 3.99, 1.44], [4.38, 4.94, 9.63], [9.79, 6.94, 2.11], [8.41, 10.71, 2.41], [4.34, 1.82, 7.24], [8.79, 10.33, 6.73], [1.41, 3.29, 8.91], [0.42, 1.53, 5.86]], "W": [[7.39, 5.2, 6.38], [8.98, 10.76, 9.98], [10.59, 6.14, 10.13]]}}, "density": {"method": "The volume that VASP's r²SCAN+rVV10 gave after the learned potential's quench.", "known_error": "It was 4% from the measured density (root mean square) in 45 oxide glasses and dense films.", "g_per_cm3": 6.55}, "thermal_conductivity": {"method": "Calculated by the harmonic theory of Allen and Feldman, in r²SCAN+rVV10 without spin, by our plane-wave PAW DFT code. That relaxed the cell's atoms again at its volume, to 0.003 eV/Å, and found its force constants by perturbation theory, at 500 eV and Γ. They were interpolated to 4×4×4 wavevectors, with the long-ranged forces of the Born charges. A mode's diffusivity sums its couplings to the others by the heat flux, and we gave that sum's delta function a Gaussian's standard deviation of 1.1 meV, which is four spacings of the lower half of the modes. The modes have Bose–Einstein statistics, and the structure is frozen at every temperature. Anharmonicity, the long free paths of sound waves, any electrons' heat and a film's interfaces are left out.", "known_error": "It usually reads low, and it failed its check on films. For about 55 bulk oxide glasses at room temperature, it gave a median 0.8 of the measured value, and 0.65 to 1.1 for eight in ten. About a quarter of those were measured as diffusivities, which we multiplied by our own heat capacities. For 19 oxide and nitride films the median was 0.8 too, but that range was 0.5 to 1.6, and it predicted the changes between one laboratory's films no better than assuming none. In–Zn and In–Ga–Zn oxides read 0.45 to 0.75, and no oxide of Hf or Zr could be checked. Other temperatures are nearly unchecked, and the cold values can be much lower still, as Si₃N₄'s was at 100 K.", "at_300_k_w_per_m_k": 0.665, "along_x_y_and_z_at_300_k_w_per_m_k": [0.68, 0.666, 0.648], "by_temperature_w_per_m_k": {"100 K": 0.359, "150 K": 0.477, "200 K": 0.561, "250 K": 0.621, "300 K": 0.665, "400 K": 0.72, "500 K": 0.751, "600 K": 0.77}}, "dielectric_response": {"method": "Perturbation theory in r²SCAN+rVV10 by our DFT code, on a shifted 2×2×2 mesh, with the ions' part from the harmonic modes at Γ. One soft mode can dominate that part in a cell.", "known_error": "These weren't themselves checked against measurements. In 356 oxide cells both constants were a median 2% above those of a method in VASP, whose static constant erred by about 25% against measured oxides. That one was 1.6 to 1.8 times too high for five of nine films with much La or Zr, and only 0.4 to 0.6 of the four highest measured constants, those of Nb₂O₅, SrTa₂O₆, LaLuO₃ and a bismuth borate.", "electronic_dielectric_constant": 3.85, "static_dielectric_constant": 12.7, "mean_born_charges_e": {"Hf": 4.91, "O": -2.07, "Si": 3.47, "Sn": 4.11, "W": 5.22}}, "notes_on_the_results": {"remarks": ["One melt gave no relaxation. The relaxation stalled."]}, "run_times": ["r²SCAN+rVV10 relaxation, perturbation theory with a field and Allen–Feldman sums in our DFT code (102 atoms): 676 s on 16 vCPUs (AMD EPYC)."]}